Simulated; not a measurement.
{"formula": "KAuH", "space_group": "C2/m", "property": "relaxed structure and formation energy", "method": {"name": "r²SCAN", "program": "dft", "known_error": "On compounds other than oxides and halides in our tests, it missed measured formation enthalpies by 0.06 eV per atom and volumes by 1.6% on average. Its competing phases and elements may have used any of our builds. Put on one zero, their energies agreed within 0.13 meV per atom in nine of ten, but about one magnetic run in fifty ended in another state."}, "notes": ["The values with spin–orbit coupling rest on a further run, with no atom moved. All the others leave it out.", "The hull is built from a list of measured and predicted phases of these elements, in the same method. Most of those were relaxed by a learned potential and then loosely by DFT, which in a few left the potential's cell as it was.", "In our tests the cohesive energies of 22 transition metals missed by 0.4 eV per atom on average, and a compound carries its elements' errors in proportion.", "The formation energy leaves out zero-point energy, which matters with so much hydrogen.", "The formation energy is relative to bcc K, fcc Au and H₂ molecules.", "Our list of phases has no other structure of this formula, so none was compared."], "values": {"formation_energy_eV_per_atom": -0.293, "energy_above_hull_meV_per_atom": 32, "cohesive_energy_eV_per_atom": 2.5, "band_gap_eV": 1.01, "gap_is_direct": false, "least_direct_gap_eV": 1.31, "density_g_per_cm3": 5.46, "volume_Å3_per_atom": 24.03, "magnetic_order": "none", "formation_energy_with_spin_orbit_eV_per_atom": -0.287, "band_gap_with_spin_orbit_eV": 1.06, "least_direct_gap_with_spin_orbit_eV": 1.35, "dimensions_of_bonding": 3, "is_polar": false, "nearest_neighbours_Å": {"Au–H": 1.68, "K–H": 2.68}, "neighbours": {"K": "3 H (1 at 2.68 and 2 at 2.71 Å) and 6 Au (2 at 3.33, 2 at 3.49 and 2 at 3.56 Å)", "Au": "1 H at 1.68 Å, 1 Au at 2.62 Å and 6 K (2 at 3.33, 2 at 3.49 and 2 at 3.56 Å)", "H": "1 Au at 1.68 Å and 3 K (1 at 2.68 and 2 at 2.71 Å) [HAuK₃ tetrahedron, angles 106 to 124°]"}, "lowest_mixture_of_other_formulas": [{"formula": "KAuH2", "space_group": "P4/mbm", "share_of_atoms": 0.533, "formation_energy_eV_per_atom": -0.306, "structure_is_from": "our own calculations"}, {"formula": "K2Au3", "space_group": "Immm", "share_of_atoms": 0.333, "formation_energy_eV_per_atom": -0.369, "structure_is_from": "the Materials Project"}, {"formula": "KH", "space_group": "Fm-3m", "share_of_atoms": 0.133, "formation_energy_eV_per_atom": -0.292, "structure_is_from": "the Materials Project"}], "energy_above_that_mixture_meV_per_atom": 32}, "structure": {"cell": {"a": 13.034, "b": 4.376, "c": 5.055, "beta": 90.39}, "sites": [["K", "4i", 0.1337, 0, 0.2871], ["Au", "4i", 0.4291, 0, 0.1828], ["H", "4i", 0.3344, 0, 0.4077]], "relaxed_in": "r²SCAN", "before_relaxation": {"source": "a calculated one from the Alexandria database", "space_group": "C2/m", "cell": {"a": 13.036, "b": 4.398, "c": 5.149, "beta": 90.26}, "sites": [["K", "4i", 0.1345, 0, 0.289], ["Au", "4i", 0.4286, 0, 0.1825], ["H", "4i", 0.3336, 0, 0.4088]]}}, "notes_on_the_results": {"notes": ["DFT reaches this structure both by itself and after a learned potential has taken the relaxation's first steps. No distortion of lower symmetry was looked for, except any that an order of spins or orbitals brings, so the crystal may be unstable against one.", "The relaxed crystal is itself among the listed phases, one from Alexandria.", "No moments survive from a start with parallel spins.", "The band gap is indirect, from the zone-boundary point k = (1, 0, 0) to the zone-boundary point k = (1, 0, −0.5). The least direct gap lies at the zone-boundary point k = (0.5, 0.5, 0). Here k is in the reciprocal axes of the conventional cell.", "At its size, the gap in r²SCAN is typically 20 to 40% too narrow, by our tests, and can be under half the real one."]}, "run_times": {"relaxation_and_ground_state": ["The learned potential PET-MAD, first guess at the structure, which DFT may not use (6 atoms): 6 s on 4 vCPUs (AMD EPYC).", "r²SCAN single point, 4 runs (6 atoms): from 6 s (48 k-points) to 14 s (240 k-points) on 4 vCPUs (Intel Xeon), summing to 45 s.", "r²SCAN relaxation, 2 runs (6 atoms): 10 s (48 k-points, 4 steps) and 17 s (60 k-points, 9 steps) on 4 vCPUs (Intel Xeon).", "r²SCAN single point with band energies, 2 runs (6 atoms, 72 k-points): 9 s (bands at 27 k-points) and 13 s (bands at 112 k-points) on 4 vCPUs (Intel Xeon).", "r²SCAN+SOC single point with band energies (6 atoms, 48 k-points, bands at 11 k-points): 15 s on 4 vCPUs (Intel Xeon).", "Together these used 7.7 vCPU-minutes."]}}